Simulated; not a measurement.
{"formula": "Rh2ZnSn", "space_group": "P4/mmm", "property": "optical response and colour of a metal", "method": {"name": "r²SCAN", "program": "dft", "known_error": "In our tests on 21 metals, its reflectance near 633 nm missed the measured one by 4 percentage points in the median, but by 19 to 28 in copper, TiN and AuAl₂, and in an earlier test by 38 in VN."}, "notes": ["The spectrum is that of independent particles, without local fields or spin–orbit coupling. The free electrons' damping isn't calculated, but taken as 0.1 eV. The transitions between bands are smeared by 0.1 eV, and their lifetimes, which would smooth peaks and dips, are left out.", "A reflectance is a flat surface's at normal incidence, and the colour is that of its mirror reflection in daylight. They and ε are means over polarisations. The film is free-standing and has that mean ε, and the sunlight is AM1.5G. The sphere is far smaller than the wavelength, and a value for a range is a mean over photon energy.", "The lowest plasmon is taken as the first energy at which ε₁ rises through zero with an ε₂ under 2, or under 5 if that zero is sharp. The strongest peak of energy loss can lie far higher. Over 8 eV ε₁ often grazes zero, so the plasmon can be many eV wide, and another zero could have counted. Its energy hasn't been tested against measurement."], "caution": "The crystal's structure or ground state is in some doubt; see the notes after the results.", "values": {"unscreened_plasma_energy_of_free_electrons_eV": 4.86, "least_unscreened_plasma_energy_over_polarisations_eV": 4.23, "polarisation_of_plasmon_and_onset": "along c", "lowest_plasmon_eV": 17.99, "interband_onset_eV": null, "reflectance_percent": {"450 nm": 48, "550 nm": 46, "633 nm": 51, "650 nm": 52}, "permittivity_at_633_nm": {"ε1": 0.24, "ε2": 16}, "interband_ε2": {"0.5 eV": 37, "0.75 eV": 24, "1 eV": 20, "1.25 eV": 20, "1.5 eV": 19, "2 eV": 15, "3 eV": 12, "5 eV": 5.6}, "colour_CIELAB": {"L*": 74, "a*": 5, "b*": -1, "C*": 5}, "sunlight_absorbed_by_an_opaque_piece_percent": 45, "daylight_through_a_10_nm_film_percent": 30, "width_of_hyperbolic_range_eV": 0.0, "absorption_of_a_small_sphere_in_water_um2_per_um3": {"400 to 700 nm": 17, "700 to 1350 nm": 6.1}, "mean_interband_ε2_from_800_to_2500_nm": 22}, "structure": {"cell": {"a": 4.268, "c": 3.294}, "sites": [["Rh", "2e", 0, 0.5, 0.5], ["Zn", "1a", 0, 0, 0], ["Sn", "1c", 0.5, 0.5, 0]], "relaxed_in": "r²SCAN", "starting_structure": "a calculated one from the Open Quantum Materials Database"}, "ground_state": {"method": "r²SCAN", "program": "dft", "energy_above_hull_meV_per_atom": 45, "magnetic_order": "none"}, "notes_on_the_results": {"notes": ["The free electrons' plasma energy is 4.86 eV (4.2 across c and 5.9 along c). The plasmon is given for light polarised along c, where the crystal conducts best. That polarisation's ε₁ first rises through zero at 2.26 eV, but with an ε₂ of 9.2 that is too damped to count as a plasmon. The lowest zero that is sharp, or has little loss, is the plasmon at 17.99 eV.", "Up to 8 eV, the mean ε₂ of the transitions between bands has a local peak of 9.9 at 5.7 eV. For light polarised along c, the ε₂ of the transitions between bands is already over 1 at 0.3 eV, the lowest energy that is looked at, so no onset is given. A clear window, in which it stays under 1 just above the plasmon, is looked for only where the plasmon lies under 5 eV.", "At 633 nm, by axis, ε is 3.0 + 18i across c and −5.3 + 12i along c. Depending on the polarisation, it reflects 49% across c and 56% along c, a contrast of 7 points.", "Between 0.5 and 5 eV, a small sphere of it in water absorbs with its most prominent peak at 3.84 eV, where its cross-section for each volume is 47 μm² per μm³ and ε is 0.45 + 6.3i for the polarisation that absorbs most. The sphere's plasmon needs ε₁ near −3.5 and a small ε₂.", "From 0.94 eV to 2.26 eV, ε₁ is negative for one polarisation and positive for another, and that is the widest of several such stretches. But to count as hyperbolic it has to be larger in size than ε₂ in both, and no such range is 0.05 eV wide. Within that stretch it comes nearest at 1.16 eV, where ε is 5.3 + 21i across c and −23 + 22i along c.", "The remaining notes are on the crystal's structure and ground state.", "Another structure of this formula, one from the Materials Project in space group Fm-3m, lies 35 meV per atom below the crystal."]}, "run_times": {"this_property": ["r²SCAN single point with independent-particle optics (4 atoms, 882 k-points, 441-point k-mesh for the optics, 61 bands, k·p interpolation between the k-points): 76 s on 4 vCPUs (Intel Xeon)."]}}